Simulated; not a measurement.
{"formula": "Ba2B10O17", "space_group": "P-1", "property": "relaxed structure and formation energy", "method": {"name": "r²SCAN", "program": "dft", "known_error": "On oxides and halides in our tests, it missed measured formation enthalpies by 0.07 eV per atom and volumes by 1% on average. Its competing phases and elements may have used any of our builds. Put on one zero, their energies agreed within 0.13 meV per atom in nine of ten, but about one magnetic run in fifty ended in another state."}, "notes": ["The hull is built from a list of measured and predicted phases of these elements, in the same method. Most of those were relaxed by a learned potential and then loosely by DFT, which in a few left the potential's cell as it was.", "A label such as Ba1 counts that element's sites, in the structure's order.", "The formation energy is relative to bcc Ba, α-rhombohedral B and O₂ molecules.", "Our list of phases has no other structure of this formula, so none was compared.", "The gap in r²SCAN is typically 20 to 30% too narrow, by our tests."], "values": {"formation_energy_eV_per_atom": -2.769, "energy_above_hull_meV_per_atom": 0, "cohesive_energy_eV_per_atom": 6.71, "band_gap_eV": 6.47, "gap_is_direct": false, "least_direct_gap_eV": 6.55, "density_g_per_cm3": 3.47, "volume_Å3_per_atom": 10.79, "magnetic_order": "none", "dimensions_of_bonding": 3, "is_polar": false, "nearest_neighbours_Å": {"B–O": 1.35, "Ba–O": 2.7}, "neighbours": {"Ba1 and Ba2": "10 O at 2.70 to 3.27 Å [1 more O at 3.42 to 3.46 Å]", "B1, B2, B9 and B10": "4 O at 1.44 to 1.51 Å", "B3, B4, B5, B6, B7 and B8": "3 O at 1.35 to 1.40 Å", "O1, O2, O3, O4, O5, O6, O7, O11, O12, O14, O15 and O16": "2 B at 1.35 to 1.51 Å (118 to 139° apart) and 1 Ba at 2.70 to 3.02 Å", "O8 and O10": "2 B at 1.44 to 1.47 Å (119 to 121° apart) and 2 Ba at 2.76 to 2.98 Å", "O9 and O13": "2 B at 1.36 to 1.48 Å (131 to 136° apart) and 1 Ba at 3.07 to 3.26 Å", "O17": "2 B at 1.36 and 1.48 Å (127° apart) and 2 Ba at 3.14 and 3.27 Å"}, "shortest_distances_of_other_pairs_Å": {"Ba–B": 3.14}, "lowest_mixture_of_other_formulas": [{"formula": "BaB4O7", "space_group": "Pnma", "share_of_atoms": 0.621, "formation_energy_eV_per_atom": -2.807, "structure_is_from": "the Materials Project"}, {"formula": "BaB8O13", "space_group": "P4_122", "share_of_atoms": 0.379, "formation_energy_eV_per_atom": -2.699}], "energy_above_that_mixture_meV_per_atom": -2}, "measured": ["Measured at an unlisted temperature: a = 6.713 Å, b = 9.870 Å, c = 10.000 Å, α = 76.86°, β = 83.20° and γ = 73.33° (Liu et al., Dalton Transactions, 2014; COD 7031260). The relaxed volume is 1.4% larger. In the measured cell, the relaxed fractional coordinates put every atom within 0.26 Å of its measured place.", "Measured: volume 10.64 Å³/atom (296 K, diffraction)."], "structure": {"cell": {"a": 6.733, "b": 9.926, "c": 10.116, "alpha": 76.09, "beta": 82.74, "gamma": 72.87}, "sites": [["Ba", "2i", 0.2279, 0.4776, 0.2096], ["Ba", "2i", 0.2477, 0.022, 0.278], ["B", "2i", 0.0143, 0.7686, 0.4741], ["B", "2i", 0.1356, 0.2497, 0.9799], ["B", "2i", 0.2164, 0.707, 0.8839], ["B", "2i", 0.2365, 0.5045, 0.5308], ["B", "2i", 0.2469, 0.1071, 0.6979], ["B", "2i", 0.2728, 0.7992, 0.6299], ["B", "2i", 0.2698, 0.9905, 0.9532], ["B", "2i", 0.3008, 0.3894, 0.7828], ["B", "2i", 0.3577, 0.2436, 0.4765], ["B", "2i", 0.4961, 0.271, 0.9892], ["O", "2i", 0.0508, 0.1337, 0.6603], ["O", "2i", 0.0707, 0.6655, 0.9774], ["O", "2i", 0.1211, 0.6242, 0.4482], ["O", "2i", 0.1343, 0.0976, 0.0087], ["O", "2i", 0.1603, 0.3118, 0.8327], ["O", "2i", 0.1565, 0.7768, 0.7538], ["O", "2i", 0.1675, 0.8293, 0.5153], ["O", "2i", 0.1667, 0.2312, 0.4301], ["O", "2i", 0.2491, 0.498, 0.6674], ["O", "2i", 0.2948, 0.2629, 0.0552], ["O", "2i", 0.3216, 0.0087, 0.8155], ["O", "2i", 0.3462, 0.3952, 0.4693], ["O", "2i", 0.3643, 0.866, 0.0396], ["O", "2i", 0.3975, 0.1577, 0.6145], ["O", "2i", 0.4157, 0.6703, 0.9194], ["O", "2i", 0.4689, 0.374, 0.8519], ["O", "2i", 0.4742, 0.8022, 0.6257]], "relaxed_in": "r²SCAN", "before_relaxation": {"source": "a calculated one from the Alexandria database", "space_group": "P-1", "cell": {"a": 6.814, "b": 10.16, "c": 10.309, "alpha": 75.27, "beta": 82.49, "gamma": 72.24}, "sites": [["Ba", "2i", 0.2328, 0.4813, 0.2116], ["Ba", "2i", 0.2437, 0.0238, 0.2803], ["B", "2i", 0.0135, 0.7678, 0.4761], ["B", "2i", 0.1341, 0.2479, 0.9797], ["B", "2i", 0.2225, 0.7116, 0.8841], ["B", "2i", 0.2355, 0.5034, 0.5334], ["B", "2i", 0.2469, 0.1074, 0.6962], ["B", "2i", 0.2724, 0.7955, 0.6295], ["B", "2i", 0.2824, 0.9897, 0.9507], ["B", "2i", 0.2997, 0.3889, 0.7854], ["B", "2i", 0.3564, 0.2452, 0.4775], ["B", "2i", 0.4861, 0.2723, 0.9937], ["O", "2i", 0.0509, 0.1352, 0.6586], ["O", "2i", 0.0807, 0.6785, 0.9832], ["O", "2i", 0.1236, 0.6253, 0.452], ["O", "2i", 0.1538, 0.0941, 0.0094], ["O", "2i", 0.1595, 0.3128, 0.8339], ["O", "2i", 0.1592, 0.7736, 0.7538], ["O", "2i", 0.1629, 0.8289, 0.5172], ["O", "2i", 0.1687, 0.2316, 0.4298], ["O", "2i", 0.254, 0.4943, 0.6683], ["O", "2i", 0.2812, 0.27, 0.0571], ["O", "2i", 0.3218, 0.009, 0.813], ["O", "2i", 0.337, 0.3955, 0.4714], ["O", "2i", 0.3798, 0.8644, 0.0341], ["O", "2i", 0.3977, 0.1568, 0.6138], ["O", "2i", 0.4242, 0.6746, 0.9144], ["O", "2i", 0.4635, 0.3753, 0.8567], ["O", "2i", 0.4737, 0.796, 0.6235]]}}, "notes_on_the_results": {"notes": ["DFT reaches this structure both by itself and after a learned potential has taken the relaxation's first steps. No distortion of lower symmetry was looked for, except any that an order of spins or orbitals brings, so the crystal may be unstable against one.", "Through its 10 O, Ba1 shares faces with 1 Ba and 1 B, edges with 4 B, and corners with 9 B. Through its 10 O, Ba2 shares a face with 1 Ba, edges with 5 B, and corners with 10 B. Through its 3 to 4 O, each B shares a face with 0 to 1 Ba, edges with 0 to 2 Ba, and corners with 1 to 4 Ba and 3 to 4 B (B–O–B 118 to 139°).", "The relaxed crystal is itself among the listed phases, one from the Materials Project, and the Materials Project or the COD lists a sample in its space group.", "No moments survive from a start with parallel spins.", "The band gap is indirect, from the zone-boundary point k = (0.5, 0, 0) to Γ. The least direct gap lies at Γ. Here k is in the reciprocal axes of the conventional cell."]}, "run_times": {"relaxation_and_ground_state": ["The learned potential PET-MAD, first guess at the structure, which DFT may not use (58 atoms): 56 s on 4 vCPUs (AMD EPYC).", "r²SCAN single point, 3 runs (58 atoms): from 16 s (18 k-points, spin-polarised) to 27 s (72 k-points) on 16 vCPUs (AMD EPYC), summing to 62 s.", "r²SCAN relaxation, 2 runs (58 atoms): 16 s (12 k-points, 7 steps) and 25 s (18 k-points, 8 steps) on 16 vCPUs (AMD EPYC).", "r²SCAN single point with band energies, 3 runs (58 atoms, 18 k-points): from 15 s (bands at 15 k-points) to 37 s (bands at 77 k-points) on 16 vCPUs (AMD EPYC), summing to 76 s.", "Together these used 51 vCPU-minutes."]}}